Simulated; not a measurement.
{"formula": "LiPb2YTe4", "space_group": "P2/m", "property": "refractive index and optical absorption", "method": {"name": "r²SCAN with spin–orbit coupling, by independent particles, with the shift that would give HSE06's gap without the coupling, and without excitons, local fields or phonons", "program": "dft", "known_error": "In our tests it missed 15 measured gaps of compounds of Tl, Pb or Bi by 0.4 eV on average, mostly too low, and eight refractive indices were 4% too high."}, "notes": ["Each transition is smeared by 0.1 eV, which limits how well an onset is placed.", "The remaining notes are on the crystal's structure and ground state.", "The ground state's two gaps alone don't show whether spin–orbit coupling has inverted the bands.", "Without spin–orbit coupling, the gap in r²SCAN+rVV10 of a compound of Pb, Bi or Po can be far wider than the real one, as it is in PbTe and Bi₂Te₃.", "With spin–orbit coupling a gap in r²SCAN+rVV10 is usually too narrow, unless the bands are inverted, so it needn't be nearer the real one than the gap without."], "caution": "Some of these results are doubtful; see the notes after them.", "structure": {"cell": {"a": 7.653, "b": 4.457, "c": 7.788, "beta": 108.83}, "sites": [["Li", "1a", 0, 0, 0], ["Pb", "1f", 0, 0.5, 0.5], ["Pb", "1g", 0.5, 0, 0.5], ["Y", "1e", 0.5, 0.5, 0], ["Te", "2m", 0.253, 0, 0.7679], ["Te", "2n", 0.2439, 0.5, 0.2309]], "relaxed_in": "r²SCAN+rVV10", "starting_structure": "a calculated one from the Alexandria database"}, "values": {"refractive_index_at_long_wavelengths": 3.58, "electronic_permittivity": 12.8, "refractive_index_at_589_nm": 4.25, "refractive_index_at_589_nm_by_polarisation": {"nearly perpendicular to the bc plane": 3.96, "along b": 4.3, "at 4° from c": 4.47}, "birefringence_at_long_wavelengths": 0.13, "birefringence_at_589_nm": 0.51, "abbe_number": null, "onset_of_direct_absorption_at_1_per_μm_eV": 1.01, "onset_above_band_gap_eV": 0.25, "onset_of_direct_absorption_at_10_per_μm_eV": 1.72, "direct_absorption_at_589_nm_per_μm": 15, "efficiency_of_an_ideal_solar_cell_0.5_μm_thick_by_direct_absorption_percent": 21.3}, "ground_state": {"method": "r²SCAN+rVV10", "program": "dft", "energy_above_hull_meV_per_atom": 46, "magnetic_order": "none"}, "notes_on_the_results": {"notes": ["Every transition is moved up by 0.22 eV, which without the coupling would make the least direct gap 1.39 eV, as in HSE06. The coupling narrows r²SCAN's least direct gap by 0.63 eV, to 0.54 eV, which the shift makes 0.76 eV. The band gap is taken as 0.76 eV too, since the change in r²SCAN's would leave the one in HSE06 at 0.80 eV, above that direct gap.", "Some polarisation reaches 1 per μm at 0.98 eV, and at 1.54 eV all of them do, a spread of 0.56 eV. The first polarisation lies along a and the last perpendicular to the ab plane, 89° apart.", "Up to 8 eV, the mean ε₂, smoothed by 0.1 eV, has a peak of 20 at 3.1 eV.", "Light of 589 nm lies above the direct gap, so the index there is the real part of a complex one, which we haven't tested and which can change fast with the wavelength. The mean index rises by 0.4655 from 656 to 486 nm, for an Abbe number of 7.0, which doesn't count, since the crystal absorbs at or near those wavelengths.", "Sunlight (AM1.5G) offers 57.0 mA/cm² above the band gap of 0.76 eV, of which a film 500 nm thick on a mirror, with no reflection at its front, absorbs 48.5. With only the radiative loss of a perfect absorber with that gap, a film's efficiency would be 21.3%.", "Without the coupling, by the same functional and shift, absorption would reach 1 per μm at 1.82 eV, which is 0.51 eV above its band gap of 1.31 eV; the spread between polarisations would be 0.48 eV; at 589 nm the absorption would be 3.3 per μm and the index 4.17; a film's efficiency would be 19.9%."]}, "run_times": {"this_property": ["r²SCAN single point, 2 runs (8 atoms): 5 s (36 k-points) and 40 s (144 k-points) on 4 vCPUs.", "r²SCAN single point with band energies, 2 runs (8 atoms, 36 k-points): 7 s (bands at 95 k-points) and 15 s (bands at 10 k-points) on 4 vCPUs.", "HSE06 single point with band energies (8 atoms, 54 k-points, bands at 8 k-points): 28 s on 16 vCPUs (Intel Xeon).", "r²SCAN+SOC single point with band energies (8 atoms, 36 k-points, with a search for the band edges over many further k-points): 16 s on 16 vCPUs (Intel Xeon).", "r²SCAN+SOC single point with independent-particle optics (8 atoms, 180 k-points, 1,440-point k-mesh for the optics, 206 bands): 6.6 min on 16 vCPUs (Intel Xeon).", "r²SCAN single point with independent-particle optics (8 atoms, 180 k-points, 1,440-point k-mesh for the optics, 103 bands): 35 s on 16 vCPUs (Intel Xeon).", "r²SCAN single point with independent-particle optics (8 atoms, 80 k-points, 103 bands, k·p interpolation between the k-points): 46 s on 4 vCPUs (AMD EPYC).", "Together these used 2.2 vCPU-hours."]}}